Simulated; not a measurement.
{"formula": "PrPdZn", "space_group": "P-62m", "property": "surface energy and work function", "of": {"face": "(1 0 -1 0)", "termination": "Pr, with Pd at 0.50 Å beneath it as cut"}, "method": {"name": "r²SCAN on a slab", "program": "our DFT code", "known_error": "In our r²SCAN tests, work functions were 0.2 eV too low on average and up to 0.7 (37 faces of 16 crystals), and five elements' mean surface energies within 21% of measurement; compounds' are untested."}, "notes": ["The surface stress is rough: in our test on one face of a metal, it went from 0.8 to 1.9 N/m with the mesh and the thickness.", "The cut breaks 13.5 Pr–Pd (3.01 Å), 13.5 Pr–Pr (3.90 Å), 13.5 Pr–Zn (3.29 Å) and 6.7 Pd–Zn (2.90 Å) bonds per nm², for the two new faces together.", "The slab is bare and stoichiometric. A learned potential (PET-OMat) chose its cut and starting positions, from which r²SCAN relaxed it. A reconstruction may have been missed, and no other thickness was tried.", "The remaining notes are on the crystal's structure and ground state.", "A real form can lie above another if it is made at high pressure or temperature. DFT can also misrank two forms, as r²SCAN puts rutile above anatase, and hcp Co above bcc.", "Pr is calculated as trivalent, with its 4f electrons held in the core, so their moment and levels are left out. Its PAW file is pslibrary's, regenerated with an added f projector that was set by agreement with VASP."], "caution": "The crystal's structure or ground state is in some doubt; see the notes after the results.", "values": {"surface_energy_J_per_m2": 1.26, "work_function_eV": 2.87, "tensile_surface_stress_averaged_over_directions_N_per_m": 0.7, "outer_atoms_move_out_from_slab_middle_A": {"Pr": -0.18}}, "structure": {"cell": {"a": 7.441, "c": 3.984}, "sites": [["Pr", "3f", 0.4101, 0, 0], ["Pd", "1a", 0, 0, 0], ["Pd", "2d", "1/3", "2/3", 0.5], ["Zn", "3g", 0.7617, 0, 0.5]], "relaxed_in": "r²SCAN", "starting_structure": "a calculated one from the Materials Project", "slab": {"atoms": 18, "thickness_A": 12.9, "surface_cell": {"a": 3.98, "b": 7.44, "gamma": 90.0}}}, "ground_state": {"method": "r²SCAN", "program": "our DFT code", "energy_above_hull_meV_per_atom": 15, "magnetic_order_without_4f_moments": "none"}, "notes_on_the_results": {"notes": ["Another cut of this face gives 1.14 J/m², as the mean of its two sides.", "The remaining notes are on the crystal's structure and ground state.", "The crystal lies 15 meV per atom above another structure of this formula, one built by analogy with a form of LaPdZn, in space group Pnma."]}, "run_times": {"this_property": ["The learned potential PET-OMat, first guess at the structure, which DFT may not use (9 atoms): 8 s on 4 vCPUs (AMD EPYC).", "The learned potential PET-OMat, screening and relaxations of candidate slabs, 3 runs (at most 112 atoms): from 36 s (1 face) to 3.5 min (10 faces) on 16 vCPUs (AMD EPYC), summing to 5.2 min.", "Our DFT code, r²SCAN relaxation in a fixed cell, 5 runs (cell with vacuum): from 37 s (18 atoms, 50 k-points, 5 steps) to 71 s (36 atoms, 25 k-points, 4 steps) on 16 vCPUs (AMD EPYC), summing to 3.8 min.", "Our DFT code, r²SCAN single point, 5 runs (cell with vacuum): from 23 s (27 atoms, 64 k-points) to 66 s (36 atoms, 49 k-points) on 16 vCPUs (AMD EPYC), summing to 3.5 min.", "Our DFT code, r²SCAN single point, 3 runs (9 atoms): from 34 s (1,088 k-points) to 2.1 min (1,232 k-points) on 4 vCPUs (AMD EPYC), summing to 4.7 min.", "Together these used 3.6 vCPU-hours.", "These runs were for 5 cuts of its faces together."]}}